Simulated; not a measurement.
{"formula": "As2Se2S", "space_group": "C2/m", "property": "Seebeck coefficient against doping and temperature", "of": {"carriers": "holes"}, "method": {"name": "Boltzmann equation at a constant relaxation time, on HSE06's bands with spin–orbit coupling, as our own script fitted them to its levels and r²SCAN's", "program": "The DFT code and BoltzTraP2 26.3.1", "known_error": "In our tests on 16 doped crystals with gaps under 1 eV in r²SCAN, it missed 66 measured coefficients by 20 μV/K in the median, and nine in ten by under 70. Our checks add no k-points between the lines that a note describes, so a value can occasionally be off by several times what they show, above all where many bands cross near an edge, as in a supercell."}, "notes": ["Each mass is that of one parabolic band with as many holes and the same conductivity or Seebeck coefficient. Those are of the holes alone, and count the undoped crystal's own among them.", "The values without an axis are for grains of all orientations side by side. In so low a symmetry the axes are the conductivity's principal ones, which are found anew at each doping and temperature.", "While one sign of carrier conducts, the coefficient depends on how the relaxation time changes with energy, and not on its length. The second set of values has scattering in proportion to the density of states, which in doped crystals missed measurements by more, nearly always falling short, and sometimes had the wrong sign.", "The highest power factor is sought among the dopings of 10¹⁷ to 10²¹ per cm³ that give the coefficient the carriers' own sign, and leave the Fermi level within 0.5 eV of the gap.", "Doping only moves the Fermi level in the static crystal's bands, which is crude at 10²¹ per cm³. Phonon drag and polarons are left out, and whether the crystal can be so doped or so heated isn't calculated."], "caution": "Some of these results are doubtful; see the notes after them.", "structure": {"cell": {"a": 13.73, "b": 3.672, "c": 9.455, "beta": 95.85}, "sites": [["As", "4i", 0.1076, 0, 0.4223], ["As", "4i", 0.2938, 0, 0.8689], ["Se", "4i", 0.2672, 0, 0.3302], ["Se", "4i", 0.4758, 0, 0.7204], ["S", "4i", 0.1431, 0, 0.9568]], "relaxed_in": "r²SCAN+rVV10", "starting_structure": "a calculated one, made by putting other elements into a structure from the Materials Project or the Crystallography Open Database and relaxing it with the learned potential PET-OMat"}, "values": {"net_doping_per_cm3": [1e+18, 1e+19, 1e+20, 1e+21], "seebeck_coefficient_microvolt_per_K": {"300 K": [521, 326, 162, 55], "600 K": [642, 445, 255, 91], "900 K": [606, 497, 303, 119]}, "seebeck_coefficient_with_scattering_by_density_of_states_microvolt_per_K": {"300 K": [443, 248, 78, 19], "600 K": [550, 353, 166, 46], "900 K": [310, 416, 228, 74]}, "seebeck_coefficient_by_axis_microvolt_per_K": {"best conducting": {"300 K": [520, 325, 158, 51], "600 K": [637, 440, 250, 88], "900 K": [599, 493, 299, 118]}, "second": {"300 K": [523, 329, 167, 54], "600 K": [645, 448, 258, 86], "900 K": [581, 494, 299, 109]}, "third": {"300 K": [524, 330, 170, 79], "600 K": [667, 469, 281, 118], "900 K": [697, 526, 330, 144]}}, "conductivity_over_relaxation_time_1e18_per_ohm_m_s": {"300 K": [0.05, 0.5, 4.5, 31], "600 K": [0.038, 0.38, 3.6, 26], "900 K": [0.032, 0.3, 2.9, 23]}, "conductivity_over_relaxation_time_by_axis_1e18_per_ohm_m_s": {"best conducting": {"300 K": [0.1, 1.0, 9.1, 57], "600 K": [0.075, 0.74, 7.0, 49], "900 K": [0.062, 0.57, 5.5, 42]}, "second": {"300 K": [0.036, 0.35, 3.2, 25], "600 K": [0.028, 0.28, 2.7, 20], "900 K": [0.024, 0.22, 2.1, 17]}, "third": {"300 K": [0.014, 0.14, 1.2, 11], "600 K": [0.012, 0.12, 1.1, 10], "900 K": [0.011, 0.1, 1.0, 9.2]}}, "undoped_seebeck_coefficient_microvolt_per_K": {"600 K": -515, "900 K": -380}, "undoped_seebeck_coefficient_with_scattering_by_density_of_states_microvolt_per_K": {"600 K": -842, "900 K": -587}, "undoped_seebeck_coefficient_by_axis_microvolt_per_K": {"best conducting": {"600 K": -502, "900 K": -398}, "second": {"600 K": -640, "900 K": -422}, "third": {"600 K": null, "900 K": null}}, "undoped_conductivity_over_relaxation_time_1e18_per_ohm_m_s": {"600 K": 0.00029, "900 K": 0.018}, "undoped_conductivity_over_relaxation_time_by_axis_1e18_per_ohm_m_s": {"best conducting": {"600 K": 0.00055, "900 K": 0.034}, "second": {"600 K": 0.00029, "900 K": 0.016}, "third": {"600 K": null, "900 K": null}}, "undoped_carriers_of_each_sign_per_cm3": {"600 K": 1800000000000000.0, "900 K": 1.3e+17}, "fermi_level_below_the_valence_band_top_eV": {"300 K": [-0.09, -0.03, 0.05, 0.19], "600 K": [-0.25, -0.13, 0.0, 0.17], "900 K": [-0.44, -0.26, -0.08, 0.14]}, "conductivity_mass_in_electron_masses": {"300 K": [0.56, 0.57, 0.62, 0.92], "600 K": [0.74, 0.74, 0.78, 1.1], "900 K": [0.94, 0.95, 0.98, 1.2]}, "seebeck_mass_in_electron_masses": {"300 K": [1.2, 1.3, 1.5, 1.9], "600 K": [1.6, 1.6, 1.6, 1.6], "900 K": [1.6, 1.6, 1.6, 1.5]}, "highest_power_factor_over_relaxation_time_1e10_W_per_m_K2_s": {"300 K": 14, "600 K": 30, "900 K": 38}, "doping_at_that_power_factor_per_cm3": {"300 K": 3e+20, "600 K": 4e+20, "900 K": 5e+20}, "seebeck_coefficient_at_that_power_factor_microvolt_per_K": {"300 K": 104, "600 K": 162, "900 K": 179}, "gap_of_these_bands_eV": 1.08}, "ground_state": {"method": "r²SCAN+rVV10", "program": "dft", "energy_above_hull_meV_per_atom": 36, "magnetic_order": "none"}, "notes_on_the_results": {"notes": ["The bands are r²SCAN's, corrected by a fit to HSE06's own levels at 39 k-points. Near the edges the fit misses a point that is left out of it by about 7 meV, on average.", "The bands have a gap of 1.08 eV, against a gap of 0.77 eV in r²SCAN with spin–orbit coupling.", "Within 0.3 eV of their top, the valence bands have maxima at a point near k = (0.01, 0.12, 0) (2 valleys), at a point near k = (0.43, 0, −0.44) (2 valleys, 0.16 eV lower) and at a point near k = (0, 0.24, 0.5) (2 valleys, 0.16 eV lower). Here k is in the reciprocal axes of the conventional cell. Valleys with a barrier of under 15 meV between them count as one. Where two bands cross, the interpolation can make the crossing look like a valley.", "The sums count the calculated bands' states within 1.2 eV of the band edges, with BoltzTraP2's limit on the Fermi function's argument (fd._FD_XMAX) set to 60. For the second set, our script finds the mean squared velocity at each energy in bins of 0.005 meV, on up to eight randomly shifted k-meshes.", "BoltzTraP2 interpolated the bands from 3,371 k-points that symmetry leaves distinct, and misses further points near the edges by about 1 meV. The crystal's lattice planes lie up to 9.4 Å apart, so each k-point near a band edge was put on a line of 16 across the zone, at right angles to those planes. As a check, the sums were repeated with lines of half as many, and with a Fourier series that is smoother from one line to the next, each time with other random shifts. That changes the given tables of Seebeck coefficients and conductivities by 3% or less, with a coefficient's size taken as at least 86 μV/K and at most 500. Any that it changes by over 5%, or doesn't give, is null, as is an axis's coefficient wherever its conductivity is. So is any mass or power factor that rests on one, or itself changes by over 10%, or whose best doping isn't settled.", "The undoped crystal's own electrons and holes change the coefficient by 10 μV/K or more up to 10¹⁸ per cm³ at 900 K, and the second set's often at heavier doping and lower temperature too. Those values hang on the gap, and on giving electrons and holes the same relaxation time.", "The undoped values hang on the gap, and the coefficient above all on the assumption that electrons and holes have the same relaxation time. At 600 K they hold only for a perfect crystal, since a real one's defects can outnumber so few carriers. At 300 K so few carriers cross the gap that they aren't given.", "The remaining notes are on the crystal's structure and ground state.", "Another structure of this formula, one from our own calculations in space group P1, whose strongest bonds, judged by their lengths, form layers, lies 34 meV per atom below the crystal.", "At its size, the gap in r²SCAN+rVV10 is typically 20 to 40% too narrow, by our tests, and can be under half the real one."]}, "run_times": {"this_property": ["r²SCAN single point, 2 runs (10 atoms): 9 s (40 k-points) and 16 s (160 k-points) on 4 vCPUs (AMD EPYC).", "r²SCAN single point with band energies (10 atoms, 108 k-points, bands at 159 k-points): 14 s on 16 vCPUs (AMD EPYC).", "r²SCAN single point with band energies, 3 runs (10 atoms, 108 k-points): from 14 s (bands at 20 k-points) to 19 s (bands at 55 k-points) on 4 vCPUs (AMD EPYC), summing to 47 s.", "r²SCAN+SOC single point with band energies, 36 runs (10 atoms, 96 k-points): from 16 s (bands at 9 k-points) to 2.5 min (bands at 109 k-points) on 16 vCPUs, summing to 38 min.", "Gaussian-process model of a hybrid's correction to the bands, 3 runs: 2 to 3 s each on 4 vCPUs (AMD EPYC), summing to 8 s.", "HSE06+SOC single point with band energies, 3 runs (10 atoms, 25 k-points, light settings): from 2.1 min (bands at 9 k-points) to 2.6 min (bands at 12 k-points) on 16 vCPUs (AMD EPYC), summing to 7.0 min.", "BoltzTraP2, band interpolation and Boltzmann transport, 2 runs (10 atoms, 9 bands): 2.1 min (2,320 irreducible k-points) and 6.5 min (3,371 irreducible k-points) on 16 vCPUs (AMD EPYC).", "BoltzTraP2, band interpolation and Boltzmann transport (10 atoms, 9 bands, 3,371 irreducible k-points): 2.7 min on 4 vCPUs (AMD EPYC).", "BoltzTraP2, band interpolation and search for valleys (10 atoms, 9 bands, 655 irreducible k-points): 22 s on 4 vCPUs (AMD EPYC).", "Together these used 15 vCPU-hours."]}}